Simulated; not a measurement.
{"formula": "Ce2TaS6", "space_group": "P2_1/c", "property": "plasma frequency and Fermi velocity", "method": {"name": "r²SCAN", "program": "The DFT code and BoltzTraP2 26.3.1", "known_error": "In our tests on 28 metals, its plasma frequencies missed the measured ones by 13% in the median and were mostly too high, most of all in the magnets Fe and FeSn, at 1.7 and 2.6 times the measured."}, "notes": ["BoltzTraP2 interpolated the bands from 390 irreducible k-points. The sums over the Fermi surface are at 300 K, without spin–orbit coupling. The plasma frequency is Drude's, unscreened. All electrons are taken to have one mean free path λ, which isn't calculated. Correlations that make electrons heavier are left out.", "These are the figures of the magnetic order that is given, and can change much with that order.", "Where Ce's 4f states lie at the Fermi level, their correlation can make the real velocity and plasma frequency far lower.", "The remaining notes are on the crystal's structure and ground state.", "r²SCAN leaves the 4f electron of trivalent Ce at the Fermi level, which can make an insulator a metal. A partly filled 4f shell has several states in r²SCAN, and a calculation can end in one that is up to 0.1 eV per atom above the lowest.", "r²SCAN can give a metal moments that are too large, or that the real one lacks, and can choose the wrong order."], "caution": "The crystal's structure or ground state is in some doubt; see the notes after the results.", "structure": {"cell": {"a": 6.257, "b": 7.313, "c": 10.683, "beta": 124.31}, "sites": [["Ce", "4e", 0.2841, 0.1141, 0.7491], ["Ta", "2a", 0, 0, 0], ["S", "4e", 0.1399, 0.0335, 0.2617], ["S", "4e", 0.211, 0.7006, 0.0587], ["S", "4e", 0.3843, 0.1652, 0.0576]], "relaxed_in": "r²SCAN", "starting_structure": "a calculated one from the Alexandria database"}, "values": {"plasma_frequency_eV": 0.44, "rms_fermi_velocity_1e5_m_per_s": 0.51, "resistivity_times_mean_free_path_1e-16_ohm_m2": 144, "lowest_plasma_frequency_eV": 0.3, "highest_plasma_frequency_eV": 0.6, "resistivity_times_mean_free_path_along_best_axis_1e-16_ohm_m2": 83.3, "resistivity_times_mean_free_path_along_worst_axis_1e-16_ohm_m2": 230, "spin_polarisation_of_current_percent": 99}, "ground_state": {"method": "r²SCAN", "program": "dft", "energy_above_hull_meV_per_atom": 7, "magnetic_order": "ferromagnetic", "kind_of_order_is_decided_in_this_method": false}, "notes_on_the_results": {"notes": ["The plasma frequency is 0.60 eV at 16° from the normal to the bc plane, 0.35 at 16° from c and 0.30 along b, with a root mean square of 0.44.", "The resistivity times λ is 83.3 × 10⁻¹⁶ Ω m² at 14° from the normal to the bc plane, 221 at 14° from c and 230 along b, with a harmonic mean of 144.", "The mean plasma frequency is 0.44 eV for the majority spin and 0.02 eV for the minority spin, which add in squares. In these sums the two spins have 0.63 and 0.00 states per eV and atom. With one relaxation time, the current's spin polarisation is 99%, in favour of the majority spin.", "The remaining notes are on the crystal's structure and ground state.", "The magnetic order is undecided, since the lowest states are too close to rank with confidence."]}, "run_times": {"this_property": ["r²SCAN single point with band energies, 5 runs (18 atoms, 240 k-points, spin-polarised): from 81 s (bands at 390 k-points) to 3.7 min (bands at 320 k-points) on 16 vCPUs, summing to 9.7 min.", "BoltzTraP2, band interpolation and Boltzmann transport, 3 runs (18 atoms, 9 bands): from 2 s (57 irreducible k-points) to 3 s (390 irreducible k-points) on 4 vCPUs (Intel Xeon), summing to 7 s.", "Together these used 2.6 vCPU-hours."]}}